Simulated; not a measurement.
{"material": "amorphous Ta₈₅La₁₅ oxide", "family": "optical oxide films and glasses", "design": {"base": "Ta", "second": "La", "second_percent": 15, "third": null, "third_percent": 0, "fourth": null, "fourth_percent": 0}, "nominal_atomic_percent": {"La": 4.48, "O": 70.15, "Ta": 25.37}, "method": "One cell of this glass, which learned potentials quenched from the melt and DFT then relaxed. One cell's values scatter about the glass's. Springs kept the hot anions from pairing. So fast a quench leaves more disorder than a real glass has, and the composition may really crystallise or unmix. VASP then calculated the cells in r²SCAN+rVV10 at one k-point, without spin. A cell counts as relaxed if no force is over 0.15 eV/Å. A learned potential proposes how the ions follow a strain or a field, and directions in which it slides are pinned. That can leave one cell's modulus a fifth too high. The moduli are Voigt's averages, an upper bound. Neighbours are counted within 1.32 times the cation's usual distance to its three nearest anions, and their means are over the cations. The mean bond length averages each kind of bond's median. The formation energy is from the elements' crystals and molecules, whose runs had their own cutoff and k-meshes, with no correction. The electrons' responses are plain r²SCAN's. The spectrum is of independent electrons on a finer mesh, with the empty bands raised by HSE06's shift. Tauc's line is fitted where α is 30,000 to 200,000 per cm, and no gap is given where it ends well below the cells' lowest transitions. The index is at 633 nm, from ε∞ in a finite field, with that spectrum's dispersion.", "check_against_measurements": {"summary": "Against measurements on dense films and bulk glasses of oxides and oxynitrides, this method's mean error, and its root-mean-square error in a change, were: density 1% low and 5% (45 cases); Young's modulus 18% low and 21% (29 cases); index 1% high and 3% (34 cases); dielectric constant κ 3% low and 37% (76 cases); Tauc gap 13% low and 23% (31 cases, and 1 with no value). Over amorphous materials of all sorts, they were 1% high and 2% for 50 bond lengths, and 1% high and 13% for 53 coordination numbers. No formation energy or thermal conductivity was compared.", "properties": {"density": {"bar": "met", "least_change_taken_as_resolved": "12%"}, "Young's modulus": {"bar": "missed, with an error in a change of 21% (23% among films), against a bar of 11% and 64% for predicting no change", "least_change_taken_as_resolved": "26%"}, "refractive index": {"bar": "missed, with an error in a change of 4.1% among films, against a bar of 3.5% and 19% for predicting no change", "least_change_taken_as_resolved": "7%"}, "dielectric constant κ": {"bar": "missed, with an error in a change of 37% (45% among films), against a bar of 15% and 90% for predicting no change", "least_change_taken_as_resolved": "57%"}, "Tauc gap": {"bar": "missed, with an error in a change of 23%, against a bar of 9% and 39% for predicting no change", "least_change_taken_as_resolved": "26%"}, "mean bond length": {"bar": "missed, with an error in a change of 2.7% among films, against a bar of 2% and 22% for predicting no change", "least_change_taken_as_resolved": "4%"}, "mean coordination number": {"bar": "missed, with an error in a change of 13% (15% among films), against a bar of 10% and 69% for predicting no change", "least_change_taken_as_resolved": "17%"}}}, "atoms_in_the_cell": {"La": 4, "O": 71, "Ta": 26}, "density_g_per_cm3": 7.439, "youngs_modulus_gpa": 76.86, "mean_coordination": 5.867, "mean_bond_length_angstrom": 2.059, "formation_energy_ev_per_atom": -3.121, "bulk_modulus_gpa": 61.53, "shear_modulus_gpa": 29.749, "failures": [], "structure_from_the_learned_potential": {"cubic_cell_side_angstrom": 11.316, "positions_angstrom": {"La": [[1.27, 8.218, 0.539], [8.793, 4.943, 1.917], [7.409, 9.736, 8.098], [4.138, 7.478, 8.719]], "O": [[0.265, 8.37, 5.257], [0.723, 3.554, 3.636], [7.635, 9.491, 1.208], [3.164, 11.247, 9.99], [2.732, 8.544, 6.738], [7.835, 11.082, 10.199], [0.951, 9.51, 9.827], [6.509, 7.444, 7.921], [5.189, 9.905, 6.643], [3.338, 8.59, 10.544], [7.99, 10.503, 5.893], [10.675, 1.895, 5.806], [6.645, 1.664, 8.656], [1.115, 10.897, 4.969], [3.361, 3.939, 3.795], [10.261, 2.892, 1.674], [5.513, 9.463, 9.567], [8.035, 5.349, 8.636], [8.246, 6.516, 5.89], [4.472, 4.506, 0.741], [0.102, 0.929, 2.673], [7.853, 1.667, 6.408], [7.982, 8.204, 10.142], [8.579, 1.967, 3.978], [3.085, 5.245, 9.876], [5.651, 6.069, 10.05], [7.258, 3.991, 6.186], [3.588, 0.123, 4.306], [3.043, 7.233, 1.773], [6.383, 3.333, 10.758], [5.499, 0.527, 11.146], [0.079, 10.85, 7.354], [6.276, 10.515, 3.793], [9.661, 3.74, 7.376], [1.234, 2.558, 11.292], [2.696, 11.228, 7.089], [2.515, 1.71, 2.551], [4.627, 9.495, 1.43], [0.061, 4.094, 9.526], [5.275, 6.056, 6.099], [3.683, 2.722, 9.779], [8.875, 2.489, 9.944], [3.56, 8.811, 4.286], [4.489, 6.052, 3.608], [8.885, 8.374, 3.988], [1.869, 6.024, 4.646], [10.751, 6.147, 2.767], [1.55, 4.53, 1.383], [2.21, 2.02, 5.354], [1.389, 1.883, 8.068], [5.609, 4.162, 8.192], [1.835, 9.975, 2.142], [9.619, 4.369, 4.44], [9.513, 8.607, 7.109], [4.512, 3.534, 5.809], [7.362, 6.442, 0.883], [7.89, 1.645, 1.104], [10.924, 6.09, 5.878], [5.716, 1.449, 5.277], [0.695, 6.216, 10.887], [6.22, 7.873, 3.019], [8.654, 11.0, 3.262], [6.718, 4.553, 2.783], [0.564, 7.517, 7.946], [2.788, 5.882, 6.887], [9.093, 5.228, 10.799], [9.68, 9.805, 9.349], [5.055, 2.465, 2.883], [9.847, 11.191, 0.815], [4.413, 1.649, 7.495], [10.222, 8.446, 0.556]], "Ta": [[7.44, 0.465, 4.755], [7.536, 6.439, 10.405], [9.384, 1.159, 2.12], [0.965, 2.741, 1.801], [9.074, 9.666, 11.22], [3.972, 2.103, 4.421], [4.881, 4.217, 10.105], [7.47, 9.256, 3.028], [0.116, 5.197, 4.136], [4.454, 10.124, 10.904], [6.084, 2.542, 7.081], [1.488, 4.616, 10.738], [4.292, 8.103, 2.729], [3.758, 5.268, 5.269], [9.105, 3.046, 5.714], [9.527, 4.028, 9.281], [7.069, 1.424, 10.603], [3.613, 10.073, 5.849], [9.76, 7.725, 5.542], [3.053, 1.292, 8.701], [4.94, 4.361, 2.516], [1.728, 0.052, 3.253], [1.407, 7.2, 6.312], [0.926, 1.002, 6.36], [6.958, 5.835, 7.026], [11.211, 9.341, 8.404]]}}, "structure_relaxed_by_dft": {"cubic_cell_side_angstrom": 11.26, "positions_angstrom": {"La": [[1.296, 8.095, 0.528], [8.756, 4.727, 1.858], [7.424, 9.703, 8.044], [4.163, 7.621, 8.651]], "O": [[0.224, 8.243, 4.952], [0.729, 3.423, 3.539], [7.562, 9.404, 1.126], [3.017, 0.097, 10.078], [2.043, 8.817, 6.987], [7.921, 11.082, 10.111], [1.005, 9.232, 9.713], [6.563, 7.434, 7.882], [4.803, 9.516, 6.864], [3.378, 8.676, 10.537], [7.642, 10.298, 5.731], [10.581, 1.853, 5.725], [6.827, 1.751, 8.576], [1.164, 10.737, 5.123], [3.339, 3.813, 3.772], [10.311, 2.766, 1.635], [5.546, 9.564, 9.528], [8.052, 5.304, 8.625], [8.245, 6.431, 5.853], [4.522, 4.498, 0.72], [0.11, 0.744, 2.7], [7.819, 1.59, 6.307], [7.948, 8.167, 10.117], [8.519, 1.941, 3.9], [3.18, 5.463, 9.785], [5.687, 6.125, 10.002], [7.238, 3.929, 6.146], [3.582, 11.217, 4.374], [3.189, 7.295, 1.839], [6.453, 3.417, 10.64], [5.522, 0.714, 10.946], [0.045, 10.899, 7.448], [6.151, 10.706, 3.518], [9.655, 3.728, 7.298], [1.212, 2.433, 11.14], [2.67, 0.109, 7.203], [2.547, 1.526, 2.529], [4.514, 9.852, 1.432], [0.22, 4.15, 9.398], [5.326, 5.941, 6.068], [3.426, 3.02, 9.819], [8.996, 2.531, 9.947], [3.246, 8.524, 4.628], [4.543, 5.863, 3.635], [8.669, 8.227, 3.816], [1.854, 5.826, 4.647], [10.76, 5.995, 2.593], [1.832, 4.296, 1.331], [2.12, 1.873, 5.187], [1.342, 2.111, 7.963], [5.614, 4.186, 8.142], [2.078, 9.702, 2.434], [9.563, 4.3, 4.328], [9.498, 8.7, 6.852], [4.417, 3.438, 5.832], [7.385, 6.366, 0.933], [7.896, 1.707, 1.112], [10.849, 6.036, 5.724], [5.601, 1.359, 5.375], [0.838, 6.051, 10.991], [5.8, 8.123, 3.098], [8.6, 10.874, 3.242], [6.717, 4.399, 2.802], [0.328, 7.257, 7.785], [2.924, 6.218, 6.787], [9.197, 5.252, 10.744], [9.719, 9.573, 9.245], [5.052, 2.337, 2.89], [9.809, 11.14, 0.771], [4.458, 1.713, 7.796], [10.249, 8.461, 0.588]], "Ta": [[7.327, 0.464, 4.66], [7.583, 6.394, 10.391], [9.369, 1.101, 2.127], [1.054, 2.603, 1.731], [9.064, 9.61, 11.102], [3.941, 2.011, 4.404], [4.915, 4.334, 10.039], [7.3, 9.258, 2.932], [0.115, 5.078, 4.018], [4.432, 10.263, 10.83], [6.066, 2.53, 7.056], [1.692, 4.498, 10.621], [3.948, 8.58, 2.793], [3.769, 5.216, 5.222], [9.032, 3.023, 5.662], [9.616, 4.059, 9.213], [7.168, 1.517, 10.52], [3.296, 9.977, 5.997], [9.66, 7.684, 5.349], [2.931, 1.458, 8.787], [4.935, 4.265, 2.516], [1.711, 11.235, 3.391], [1.314, 7.145, 6.168], [0.867, 1.035, 6.424], [6.95, 5.802, 7.021], [0.008, 9.173, 8.236]]}}, "run_times": ["melt and quench on the learned potential PET-MAD-S 1.6 (with VASP's single points, to correct its pressure), 4 runs (100 to 101 atoms): 5,688 to 10,091 s each on 4 vCPUs (AMD EPYC, Intel Xeon).", "r²SCAN+rVV10 relaxation in VASP, 6 runs (100 to 101 atoms): 851 to 6,715 s each on 16 vCPUs (AMD EPYC, Intel Xeon).", "r²SCAN response to a field in VASP, 4 runs (100 to 101 atoms): 1,628 to 6,869 s each on 16 vCPUs (AMD EPYC, Intel Xeon).", "r²SCAN+rVV10 force constants in VASP, 4 runs (100 to 101 atoms): 1,047 to 2,248 s each on 16 vCPUs (AMD EPYC).", "r²SCAN+rVV10 elastic constants in VASP, 6 runs (100 to 101 atoms): 1,210 to 2,556 s each on 16 vCPUs (AMD EPYC, Intel Xeon).", "HSE06 levels in VASP, 4 runs (100 to 101 atoms): 325 to 494 s each on 16 vCPUs (AMD EPYC, Intel Xeon).", "r²SCAN optical spectrum in VASP, 4 runs (100 to 101 atoms): 743 to 1,425 s each on 16 vCPUs (AMD EPYC, Intel Xeon).", "melt and quench on the learned potential PET-MAD-S 1.6, 2 runs (101 atoms): 6,005 to 7,273 s each on 4 vCPUs (Intel Xeon).", "r²SCAN response to a field in VASP (again, by damped steps, as the Born charges had missed their sum rule) (101 atoms): 7,152 s on 16 vCPUs (AMD EPYC)."]}